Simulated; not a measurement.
{"formula": "TiCr2", "space_group": "Fd-3m", "property": "electron–phonon coupling and superconductivity", "method": {"name": "Harmonic phonons and their coupling to the electrons by linear response in r²SCAN, without spin–orbit coupling, and then the isotropic Eliashberg equations, with an assumed μ* of 0.13, the conventional value (arXiv:cond-mat/9604124), which we take at the phonons' root mean square energy", "program": "dft", "known_error": "In our tests on 39 superconductors it gave 0.3 to 5.5 times the measured transition temperature, and typically 1.3 times, on 20 its λ was typically 1.5 times the value inferred from experiment, and a few metals that hardly superconduct, or don't, got transitions of up to 12 K."}, "notes": ["The mesh of phonons stands for a supercell 12 Å wide. The electrons' smearing of 0.4 eV, with which the phonons were calculated, can hide a weak charge-density wave. For the sums over the Fermi surface, the phonons and their coupling were interpolated onto a much denser mesh.", "A transition temperature of zero means that none was found down to 0.1 K.", "The remaining notes are on the crystal's structure and ground state.", "r²SCAN puts the magnetic metals Cr, Fe and Co too low in energy beside many of their compounds, so one that has been made can seem unstable, most of all where that element is among its competing phases."], "values": {"electron_phonon_coupling_lambda": 0.24, "lambda_by_the_element_that_moves": {"Ti": 0.08, "Cr": 0.15}, "three_lowest_branches_share_of_lambda_percent": 19, "most_strongly_coupled_share_of_the_zone_that_gives_half_of_lambda_percent": 37, "superconducting_temperature_K": 0.0, "superconducting_temperature_at_other_mu_star_K": {"0.10": 0, "0.16": 0}, "superconducting_temperature_anisotropic_K": 0.0, "sommerfeld_coefficient_with_phonon_enhancement_mJ_per_K2_per_mol_of_formula_units": 4.0, "states_of_both_spins_at_fermi_level_per_eV_per_atom": 0.46, "plasma_energy_eV": 4.2, "root_mean_square_fermi_speed_1e6_m_per_s": 0.44, "coupling_weighted_logarithmic_mean_phonon_energy_meV": 28, "coupling_weighted_root_mean_square_phonon_energy_meV": 31, "lambda_times_mean_square_phonon_energy_meV2": 220, "phonon_energy_below_which_half_of_lambda_lies_meV": 31, "highest_phonon_energy_meV": 51}, "structure": {"origin_choice": 2, "cell": {"a": 6.823}, "sites": [["Ti", "8a", 0.125, 0.125, 0.125], ["Cr", "16d", 0.5, 0.5, 0.5]], "relaxed_in": "r²SCAN", "starting_structure": "a calculated one from the Materials Project"}, "ground_state": {"method": "r²SCAN", "program": "dft", "energy_above_hull_meV_per_atom": 82, "magnetic_order": "none"}, "notes_on_the_results": {"notes": ["With an eighth of the points on the mesh for the Fermi surface, λ comes out within 1%. The full mesh's density of states is within 3% of the converged one. The phonons' own mesh wasn't refined. At q = (0.5, 0.5, 0.5) in the reciprocal axes of the cell that is given, where a distortion would double the primitive cell, the phonons are merely interpolated, so an instability there could be missed."]}, "run_times": {"this_property": ["r²SCAN single point, 2 runs (6 atoms): 4 s (5×5×5 k-mesh) and 6 s (10×10×10 k-mesh) on 4 vCPUs (Intel Xeon).", "r²SCAN relaxation (6 atoms, 8×8×8 k-mesh, 2 steps): 6 s on 4 vCPUs (Intel Xeon).", "r²SCAN DFPT electron–phonon coupling with its ground state, Boltzmann resistivity and Eliashberg equations (6 atoms, 432 k-points, 16-point q-mesh, 8,192-point fine k- and q-mesh): 14 min on 16 vCPUs (Intel Xeon).", "Together these used 3.9 vCPU-hours."]}}